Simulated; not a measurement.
{"formula": "Cu2MoTe4", "space_group": "I-42m", "property": "dielectric response", "method": {"name": "r²SCAN perturbation theory for the field, and r²SCAN+rVV10 finite displacements for the vibrations, at 0 K", "program": "dft", "known_error": "In our tests against measurements, in r²SCAN, electronic permittivities over 5, in transition metals' compounds, were typically 16% too high (12 crystals), and static ones under 20 in those compounds were 13% off (10, mostly measured at room temperature)."}, "notes": ["In our tests on crystals that have gaps under 1.5 eV and no Pb or Bi, the electronic permittivity was up to 40% off.", "Our six compounds of Cu had electronic permittivities 15 to 38% too high.", "The indices and the reflectance, at normal incidence, hold well below the gap and above the vibrations, and the polarisability is by Clausius and Mossotti's relation. A single permittivity is a mean over directions, and the single index and the reflectance follow from the mean electronic permittivity. The principal indices are listed lowest first, and the birefringence is their spread.", "Tensors have x along a and y in the plane of a and b, and a Born tensor is that of the atom at its site's listed position, with a row for each direction of the field.", "The listed frequencies are harmonic, at Γ and transverse, with each degenerate set given once. Stability away from Γ wasn't calculated.", "The static permittivity is for a cell that keeps its shape, so it leaves out any part from a piezoelectric strain.", "The values leave out spin–orbit coupling.", "The remaining notes are on the crystal's structure and ground state.", "r²SCAN+rVV10 puts Cu's and Ag's filled d levels too high, so such a compound's gap is typically 0.6 to 1.1 eV too narrow, and can close."], "caution": "Some of these results are doubtful; see the notes after them.", "values": {"static_permittivity": 12.8, "electronic_permittivity": 12.3, "ionic_permittivity": 0.57, "refractive_index": 3.5, "principal_refractive_indices": [3.329, 3.585, 3.585], "birefringence": 0.255, "reflectance_below_the_gap": 0.309, "electronic_polarisability_Å3_per_formula_unit": 36.4, "static_permittivity_tensor": [[13.5, 0, 0], [0, 13.5, 0], [0, 0, 11.4]], "electronic_permittivity_tensor": [[12.8, 0, 0], [0, 12.8, 0], [0, 0, 11.1]], "born_charges_e": [{"site": "Cu", "mean": 0.04, "tensor": [[0.15, 0, 0], [0, -0.05, 0], [0, 0, 0.03]]}, {"site": "Mo", "mean": 1.28, "tensor": [[1.58, 0, 0], [0, 1.58, 0], [0, 0, 0.67]]}, {"site": "Te", "mean": -0.34, "tensor": [[-0.42, -0.67, -1.1], [-0.67, -0.42, -1.1], [-0.46, -0.46, -0.18]]}], "infrared_active_frequencies_cm-1": [63, 73, 110, 160, 179, 183, 276, 277], "permittivity_that_each_adds": [0.06, 0.09, 0.26, 0.0, 0.0, 0.0, 0.14, 0.01], "other_optical_frequencies_cm-1": [72, 102, 136, 185, 187], "highest_polar_longitudinal_frequency_cm-1": 278}, "structure": {"cell": {"a": 5.726, "c": 11.769}, "sites": [["Cu", "4c", 0, 0.5, 0], ["Mo", "2a", 0, 0, 0], ["Te", "8i", 0.2514, 0.2514, 0.1331]], "relaxed_in": "r²SCAN+rVV10", "starting_structure": "a guess, made by putting other elements into a structure that a learned potential had relaxed, and scaling its cell"}, "ground_state": {"method": "r²SCAN+rVV10", "program": "dft", "energy_above_hull_meV_per_atom": 53, "magnetic_order": "none"}, "notes_on_the_results": {"notes": ["The least direct gap is only 0.66 eV in r²SCAN+rVV10, whose gaps are usually too narrow, so the electronic permittivity and the figures that grow with it may be too large. In our tests r²SCAN's ε∞ was 7% above measurement in GaAs, but 29% in Cu₂O, whose band edge has d states.", "Of the 0.57 that the ions add to the mean permittivity, 0.26 comes from the vibration at 110 cm⁻¹ (kinetic energy 79% Te, 11% Mo and 10% Cu), 0.14 from that at 276 cm⁻¹ (66% Mo and 27% Te) and 0.09 from that at 73 cm⁻¹ (83% Te and 16% Mo). The polar vibrations' mean frequency, weighted by what each adds and taken over inverse squares, is 102 cm⁻¹.", "The lowest optical vibration's kinetic energy is 83% Te and 17% Cu, and the highest one's 60% Mo and 35% Te."]}, "run_times": {"this_property": ["r²SCAN+rVV10 finite-difference Γ-point phonons with their ground state (7 atoms, 200 k-points): 50 s on 16 vCPUs (AMD EPYC).", "r²SCAN DFPT permittivity and Born charges with their ground state (7 atoms, 200 k-points, further k-points of its own for the field's response): 16 s on 16 vCPUs (AMD EPYC).", "Together these used 18 vCPU-minutes."]}}